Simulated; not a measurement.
{"formula": "Na3GaB4O9", "space_group": "P2_1/m", "property": "dielectric response", "method": {"name": "r²SCAN perturbation theory, at 0 K", "program": "dft", "known_error": "In our tests against measurements, in r²SCAN, electronic permittivities of main-group and closed-shell compounds were typically 4% too high (65 crystals), and static ones under 20 were 4% off (85, mostly measured at room temperature)."}, "notes": ["The indices and the reflectance, at normal incidence, hold well below the gap and above the vibrations, and the polarisability is by Clausius and Mossotti's relation. A single permittivity is a mean over directions, and the single index and the reflectance follow from the mean electronic permittivity. The principal indices are listed lowest first, and the birefringence is their spread.", "Tensors have x along a and y in the plane of a and b, and a Born tensor is that of the atom at its site's listed position, with a row for each direction of the field. An element's sites are numbered in the structure's order.", "The listed frequencies are harmonic, at Γ and transverse, with each degenerate set given once. Stability away from Γ wasn't calculated.", "The remaining notes are on the crystal's structure and ground state.", "The gap in r²SCAN is typically 20 to 30% too narrow, by our tests."], "structure": {"cell": {"a": 6.216, "b": 8.688, "c": 6.794, "beta": 99.28}, "sites": [["Na", "2e", 0.0767, 0.25, 0.0045], ["Na", "4f", 0.2477, 0.5332, 0.3231], ["Ga", "2e", 0.2925, 0.25, 0.6343], ["B", "2e", 0.484, 0.25, 0.2798], ["B", "2e", 0.6229, 0.25, 0.9719], ["B", "4f", 0.2541, 0.5446, 0.7804], ["O", "2e", 0.2824, 0.25, 0.3635], ["O", "2e", 0.4335, 0.25, 0.0656], ["O", "2e", 0.576, 0.25, 0.7586], ["O", "4f", 0.137, 0.0867, 0.72], ["O", "4f", 0.2346, 0.6106, 0.9602], ["O", "4f", 0.3839, 0.6081, 0.6553]], "relaxed_in": "r²SCAN", "starting_structure": "a measured one from the Crystallography Open Database"}, "values": {"static_permittivity": 5.89, "electronic_permittivity": 2.48, "ionic_permittivity": 3.41, "refractive_index": 1.57, "principal_refractive_indices": [1.531, 1.595, 1.597], "birefringence": 0.066, "reflectance_below_the_gap": 0.05, "electronic_polarisability_Å3_per_formula_unit": 14.3, "static_permittivity_tensor": [[4.68, 0, -0.38], [0, 6.82, 0], [-0.38, 0, 6.18]], "electronic_permittivity_tensor": [[2.37, 0, -0.07], [0, 2.54, 0], [-0.07, 0, 2.53]], "born_charges_e": [{"site": "Na1", "mean": 1.1, "tensor": [[1.26, 0, -0.06], [0, 1.0, 0], [-0.04, 0, 1.04]]}, {"site": "Na2", "mean": 1.1, "tensor": [[1.13, -0.03, -0.03], [-0.01, 1.03, -0.02], [-0.03, -0.09, 1.12]]}, {"site": "Ga", "mean": 2.66, "tensor": [[2.24, 0, -0.15], [0, 2.85, 0], [0, 0, 2.87]]}, {"site": "B1", "mean": 2.28, "tensor": [[2.27, 0, -0.3], [0, 2.41, 0], [-0.8, 0, 2.18]]}, {"site": "B2", "mean": 2.27, "tensor": [[1.77, 0, 0.31], [0, 2.39, 0], [0.07, 0, 2.64]]}, {"site": "B3", "mean": 1.92, "tensor": [[1.35, 0.54, -0.45], [0.95, 2.41, 0.59], [-0.4, 0.49, 2.0]]}, {"site": "O1", "mean": -1.65, "tensor": [[-1.79, 0, 0.41], [0, -1.21, 0], [0.67, 0, -1.95]]}, {"site": "O2", "mean": -1.57, "tensor": [[-1.45, 0, 0.24], [0, -1.15, 0], [0.39, 0, -2.1]]}, {"site": "O3", "mean": -1.63, "tensor": [[-1.36, 0, -0.34], [0, -1.2, 0], [-0.28, 0, -2.34]]}, {"site": "O4", "mean": -1.64, "tensor": [[-1.38, 0.06, 0.01], [0.23, -2.33, 0.45], [-0.05, 0.32, -1.21]]}, {"site": "O5", "mean": -1.57, "tensor": [[-1.14, -0.24, 0.09], [-0.33, -1.81, -0.7], [0.07, -0.53, -1.76]]}, {"site": "O6", "mean": -1.53, "tensor": [[-1.43, -0.55, 0.31], [-0.79, -1.84, 0], [0.41, 0.02, -1.32]]}], "infrared_active_frequencies_cm-1": [125, 131, 149, 159, 164, 164, 171, 190, 200, 202, 217, 236, 243, 244, 271, 309, 317, 352, 369, 379, 418, 433, 475, 487, 516, 533, 553, 635, 655, 668, 685, 718, 730, 740, 771, 785, 831, 832, 948, 982, 989, 1067, 1079, 1190, 1275, 1303, 1355, 1394], "permittivity_that_each_adds": [0.26, 0.0, 0.0, 0.54, 0.01, 0.17, 0.41, 0.16, 0.01, 0.01, 0.03, 0.13, 0.31, 0.0, 0.11, 0.02, 0.12, 0.04, 0.08, 0.02, 0.02, 0.0, 0.0, 0.05, 0.01, 0.05, 0.01, 0.01, 0.02, 0.01, 0.01, 0.0, 0.01, 0.04, 0.17, 0.01, 0.02, 0.07, 0.05, 0.01, 0.04, 0.09, 0.08, 0.0, 0.06, 0.03, 0.07, 0.03], "other_optical_frequencies_cm-1": [93, 102, 112, 115, 142, 143, 151, 157, 168, 175, 178, 201, 202, 211, 220, 234, 238, 276, 309, 347, 361, 363, 382, 414, 440, 476, 492, 517, 533, 563, 627, 652, 669, 682, 710, 744, 745, 788, 805, 838, 851, 940, 975, 1017, 1040, 1066, 1184, 1282, 1309, 1346, 1381], "highest_polar_longitudinal_frequency_cm-1": 1454}, "ground_state": {"method": "r²SCAN", "program": "dft", "energy_above_hull_meV_per_atom": 0, "magnetic_order": "none"}, "notes_on_the_results": {"notes": ["Of the 3.41 that the ions add to the mean permittivity, 0.54 comes from the vibration at 159 cm⁻¹ (kinetic energy 69% Na, 17% O and 11% Ga), 0.41 from that at 171 cm⁻¹ (52% O and 33% Na) and 0.31 from that at 243 cm⁻¹ (39% Ga, 35% O and 20% Na). The lowest vibration that adds 0.1 or more is at 125 cm⁻¹ (81% Na and 12% O), and adds 0.26. The polar vibrations' mean frequency, weighted by what each adds and taken over inverse squares, is 211 cm⁻¹.", "The lowest optical vibration's kinetic energy is 57% Na, 25% O and 14% Ga, and the highest one's 72% B and 28% O.", "The structure's symmetry forbids piezoelectricity."]}, "run_times": {"this_property": ["r²SCAN DFPT Γ-point phonons, permittivity and Born charges with their ground state (34 atoms, 36 k-points, further k-points of its own for the field's response): 65 s on 16 vCPUs (AMD EPYC)."]}}